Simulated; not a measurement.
{"formula": "IrSn2", "space_group": "Cmce", "property": "electric field gradients and quadrupole couplings", "method": {"name": "r²SCAN", "program": "dft", "known_error": "These runs use's own PAW data, which differ from the ground state's."}, "notes": ["The gradients are for atoms at rest. Vzz is the tensor's principal value of largest size. A coupling is the size of eQVzz/h, for the isotope's tabulated quadrupole moment Q (Stone, IAEA, INDC(NDS)-0833, 2021). A site's number counts its element's sites in the structure's order.", "Spin–orbit coupling is left out, which can move the gradients at and beside Ir and Sn. In our tests it moved some heavy elements' by next to nothing, and Bi's in Bi₂Se₃ by over half."], "caution": "Some of these results are doubtful; see the notes after them.", "structure": {"cell": {"a": 12.232, "b": 6.357, "c": 6.36}, "sites": [["Ir", "8d", 0.1194, 0, 0], ["Sn", "8e", 0.25, 0.2456, 0.25], ["Sn", "8f", 0, 0.1597, 0.6596]], "relaxed_in": "r²SCAN", "starting_structure": "a guess, made by putting other elements into another crystal's structure, and relaxing or resizing it with learned potentials"}, "values": {"sites": {"Ir": {"Vzz_1e21_V_per_m2": -2.43, "asymmetry": 0.27, "Vzz_axis": "along a (towards a neighbouring Ir)", "isotope": "191Ir", "quadrupole_coupling_size_MHz": 48.0, "highest_NQR_line_MHz": 24.3}, "Sn1": {"Vzz_1e21_V_per_m2": -5.0, "asymmetry": 0.17}, "Sn2": {"Vzz_1e21_V_per_m2": -11.2, "asymmetry": 0.48}}}, "ground_state": {"method": "r²SCAN", "program": "dft", "energy_above_hull_meV_per_atom": 26, "magnetic_order": "none"}, "notes_on_the_results": {"notes": ["At Ir, a coarser mesh of k-points changes the gradient by 11%.", "By Löwdin's projections in the DFT code, Ir's d orbitals hold 8.22 electrons, and dxy + dx²−y² − (dxz + dyz)/2 − dz² is +0.03, with z along the axis of Vzz. These counts move charge from anions to cations, so they compare only between sites with like neighbours, and to about 0.03 electron. A positive imbalance makes Vzz more positive, but uneven p orbitals, which aren't counted, often outweigh it.", "The gradient at Ir is less sure than the known error says.", "At Sn1 and Sn2, a coarser mesh of k-points may change the gradient by up to a quarter, or by 0.04 × 10²¹ V/m² where it is small.", "The remaining notes are on the crystal's structure and ground state.", "The crystal lies 26 meV per atom above another structure of this formula, a measured one (COD 9009019) in space group Fm-3m."]}, "run_times": {"this_property": ["r²SCAN single point with electric field gradients (12 atoms, 768 k-points): 51 s on 4 vCPUs (Intel Xeon).", "r²SCAN single point with electric field gradients on a coarser k-mesh as a check (12 atoms, 360 k-points): 40 s on 4 vCPUs (Intel Xeon).", "r²SCAN single point (12 atoms, 360 k-points): 16 s on 16 vCPUs (Intel Xeon).", "Together these used 10 vCPU-minutes."]}}